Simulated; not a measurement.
{"step": "(Cp)* + O* → cyclo[CCHCHCHCH]* + OH*", "abbreviations": {"Cp": "cyclopentadienyl, C5H5"}, "face": "Mo(111)", "about": "Part of a network of reactions for the thermal atomic layer deposition of Mo on itself. The slab was cut from the crystal at rev-vdW-DF2's lattice (a = 3.149 Å), and is 9.7 Å thick, with its lowest 50% of atoms held. In rev-vdW-DF2 its surface energy is 8% above that of the lowest face that was tried, (110). In rev-vdW-DF2's tests of this slab with Cl, CO and an adatom, a finer k-mesh than the energies' moved an energy of adsorption by up to 0.03 eV (1.5%), a wider cell (where the site was the same) by 0.010 eV (0.6%), and more held layers by 0.06 eV (3.7%), where the percentages are of those energies' mean size.", "method": "Plane-wave PAW DFT in our DFT code. rev-vdW-DF2 made the structures and vibrations, from starts that learned potentials proposed, and r²SCAN+rVV10, optB88-vdW and RPBE are single points on those structures. optB88-vdW is close kin to rev-vdW-DF2, so their agreement shows little, and RPBE has no dispersion, so it binds large fragments too weakly. A star marks what is adsorbed. Each fragment is alone in its cell on a clean face, where a film that grows is crowded and rough. Energies are electronic, with no zero-point energy unless they say so. The slab is Mo84, with its lowest 42 atoms held, in a cell of 1.20 nm² by 25 Å, with a dipole correction. Its k-mesh is 2×2 shifted for structures and 3×3 shifted for energies, which are extrapolated from a Gaussian smearing of 0.2 eV. Each energy had a search for lower electronic states. rev-vdW-DF2's also tested for a magnet, and the other methods have spin only where it found one. Wavenumbers are with the slab held still, so by the reduced mass the stretch of a bond to one of its atoms is too low, by up to about half where that atom is much the lighter. Reactants and products are each at their lowest found, and apart, from runs that aren't among those timed here. Atoms count as bonded within 1.22 times the sum of their covalent radii plus 0.1 Å, and hollows of different stacking aren't told apart.", "search": "The learned potential PET-MAD began 18 scans and 40 guesses with the bonds half made, and refined the lowest, which it also tried at 24 other places. Another learned potential climbed from 32 copies of the lowest tops. A second search began from a low pose of (Cp)* that DFT had relaxed. DFT tried 4 of the lowest paths, and a lower one may exist. Moves between sites and conformers are taken to be faster than the step. One calculator jumped between all these structures, which is the likely cause of any warning on its trajectory's energy.", "known_errors": ["Against 15 barriers of small molecules on Ru, Rh, Ir and NiAl, derived from measurements (three are those of functionals that match molecular beams, one of them RPBE), the mean absolute error was 0.41 eV (46% of the mean size) in rev-vdW-DF2, 0.50 (55%) in r²SCAN+rVV10, 0.35 (39%) in optB88-vdW and 0.16 (18%) in RPBE. On average rev-vdW-DF2 put the 7 from the gas 0.56 eV (77%) too low, the 5 splittings on the surface 0.29 eV (31%) too low and the 3 recombinations 0.28 eV (22%) too high. In rev-vdW-DF2, 29 differences between them of over 0.2 eV (0.87 on average) were 58% off, and 86% had the right sign. So rev-vdW-DF2 missed our pass mark (0.2 eV and 25%, with differences under 50% off and 85% right in sign). RPBE met it. Trends between faces are barely tested. No measured case had a halogen, a precursor or a large ligand, or was on Mo or a silicide.", "A random 162 steps were searched again on PET-MAD alone, about three times as hard and from another seed. In rev-vdW-DF2 its top was over 0.1 eV lower (about 14% of a typical barrier) in 24, and that much higher in 11. Only 10 of the lower ones were converged saddles that lead to the products, and those were at most 0.5 eV lower.", "As a test of the program alone, VASP made r²SCAN+rVV10 single points on the same structures for 1099 steps of smaller fragments without spin. Its barriers differed from our DFT code's by a mean 0.004 eV (0.6% of their mean size), and by at most 0.03."], "outcome": "The top is a saddle that was converged on DFT's forces, with a negative curvature along its mode. DFT relaxations from its two sides gave the structures before and after it. Those could stop at 0.05 eV/Å, so either may be a shelf and no true minimum.", "top_above_the_reactants_eV": {"rev-vdW-DF2": 1.31, "r²SCAN+rVV10": 1.4, "optB88-vdW": 1.34, "RPBE": 1.12, "range": "0.28 eV, 22% of their mean size (0.09 eV without RPBE)"}, "reaction_energy_eV": {"rev-vdW-DF2": 0.58, "r²SCAN+rVV10": 0.5, "optB88-vdW": 0.63, "RPBE": 0.5, "range": "0.13 eV, 24% of their mean size (0.13 eV without RPBE)", "signs": "agree"}, "rates": {"about": "By transition-state theory, at kT/h over the highest in free energy of the top and the two sides, with no tunnelling, diffusion or count of equivalent paths. Where two fragments meet, a constant is per site, and is to be multiplied by both coverages. The adsorbate's atoms vibrate harmonically on a rigid slab, with imaginary modes and those under 50 cm⁻¹ raised to that, which understates the entropy of what is loosely bound.", "°C": [200, 300, 400], "forward": {"rev-vdW-DF2_zero_point_change_to_the_top_eV": -0.15, "rev-vdW-DF2_prefactor_over_the_top_at_300_°C_per_s": "2.5e+12", "log10_rate_constant_per_s": {"rev-vdW-DF2": [0.0, 2.2, 3.8], "r²SCAN+rVV10": [-0.9, 1.4, 3.1], "optB88-vdW": [-0.4, 1.9, 3.5], "RPBE": [2.0, 3.9, 5.2], "range": [2.9, 2.5, 2.1], "range_without_RPBE": [0.9, 0.8, 0.7]}}, "backward": {"rev-vdW-DF2_zero_point_change_to_the_top_eV": -0.08, "rev-vdW-DF2_prefactor_over_the_top_at_300_°C_per_s": "3.3e+12", "log10_rate_constant_per_s": {"rev-vdW-DF2": [5.7, 6.9, 7.7], "r²SCAN+rVV10": [3.9, 5.4, 6.5], "optB88-vdW": [5.9, 7.0, 7.8], "RPBE": [6.8, 7.8, 8.5], "range": [2.9, 2.4, 2.0], "range_without_RPBE": [2.0, 1.6, 1.3]}}}, "in_rev-vdW-DF2": {"apart": {"(Cp)*": "C to 1 Mo (×5)", "O*": "O to 4 Mo", "cyclo[CCHCHCHCH]*": "C to 3 Mo; C to 2 Mo; C to 1 Mo (×3)", "OH*": "O to 2 Mo"}, "along_the_path": {"before": {"eV_against_the_top_on_the_structures_mesh": -0.9, "parting_C1–H2_Å": 1.09, "forming_H2–O11_Å": 2.59, "bonded": "C to 1 Mo (×5); O to 1 Mo"}, "top": {"eV_against_the_top_on_the_structures_mesh": 0.0, "parting_C1–H2_Å": 1.41, "forming_H2–O11_Å": 1.23, "bonded": "C to 2 Mo; C to 1 Mo (×4); O to 1 Mo"}, "after": {"eV_against_the_top_on_the_structures_mesh": -0.48, "parting_C1–H2_Å": 2.71, "forming_H2–O11_Å": 0.97, "bonded": "C to 2 Mo; C to 1 Mo (×4); O to 1 Mo"}}, "at_the_top": {"bonds_to_the_slab_Å": {"C1–Mo(s)": [2.26, 2.42], "C3–Mo(s)": [2.31], "C5–Mo(s)": [2.4], "C7–Mo(s)": [2.41], "C9–Mo(s)": [2.35], "O11–Mo(s)": [1.81]}, "own_bonds_Å": {"C1–C3": 1.46, "C3–C5": 1.42, "C5–C7": 1.43, "C1–C9": 1.45, "C7–C9": 1.42, "H2–O11": 1.23}, "bader_charge_e": -1.37, "bader_charges_e": {"C1": -0.47, "C3": -0.14, "C5": -0.13, "C7": -0.14, "C9": -0.13, "O11": -0.99}, "work_function_eV": {"clean": 4.27, "with_it": 4.4}, "d_band_centre_of_the_bonded_atoms_when_clean_eV": -0.13, "largest_move_of_a_slab_atom_Å": 0.21, "wavenumbers_cm-1": "1359i 87 121 130 179 256 302 326 410 567 614 734 770 778 811 819 828 856 983 1010 1034 1060 1074 1152 1203 1254 1328 1380 1381 3088 3103 3123 3137", "structure_Å": "C1 0.00 0.00 1.66; H2 0.25 1.37 1.85; C3 1.28 -0.61 2.00; H4 2.23 -0.07 1.97; C5 1.09 -1.95 2.43; H6 1.86 -2.64 2.75; C7 -0.32 -2.21 2.41; H8 -0.80 -3.14 2.70; C9 -0.98 -1.02 1.99; H10 -2.06 -0.91 1.90; O11 0.87 2.43 1.95; Mo(s) -0.44 0.78 -0.59; Mo(s) 0.36 -1.65 0.16; Mo(s) 1.18 2.77 0.20"}}, "run_times": ["a search for a fragment's poses with the learned potential PET-MAD (94 atoms): 865 s on 16 vCPUs (Intel Xeon).", "a search for a step's saddles with the learned potential PET-MAD, 2 runs (95 atoms): 524 to 1,210 s each on 16 vCPUs (AMD EPYC).", "rev-vdW-DF2 search for a saddle and its ends in our DFT code, with the learned potential PET-MAD choosing the steps, 3 runs (95 atoms): 576 to 3,330 s each on 16 vCPUs (AMD EPYC, Intel Xeon).", "rev-vdW-DF2 relaxation of a slab in our DFT code (84 atoms): 71 s on 16 vCPUs (Intel Xeon).", "rev-vdW-DF2 single point on a slab in our DFT code, with a search for lower electronic states, 3 runs (84 to 95 atoms): 55 to 929 s each on 16 vCPUs (AMD EPYC, Intel Xeon).", "r²SCAN+rVV10 single point on a slab in our DFT code, with a search for lower electronic states, 2 runs (84 to 95 atoms): 183 to 454 s each on 16 vCPUs (AMD EPYC, Intel Xeon).", "optB88-vdW single point on a slab in our DFT code, with a search for lower electronic states, 2 runs (84 to 95 atoms): 81 to 116 s each on 16 vCPUs (AMD EPYC, Intel Xeon).", "RPBE single point on a slab in our DFT code, with a search for lower electronic states, 2 runs (84 to 95 atoms): 77 to 168 s each on 16 vCPUs (AMD EPYC, Intel Xeon).", "searches for saddles and their ends with a learned potential, and not DFT (95 atoms): 21 s on one shared H100.", "rev-vdW-DF2 force constants of an adsorbate by finite differences in our DFT code, 2 runs (95 atoms): 652 to 856 s each on 16 vCPUs (AMD EPYC)."]}